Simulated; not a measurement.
{"formula": "C12H12N2O5SZn", "space_group": "P-1", "property": "spin–orbit splittings at the band edges", "method": {"name": "r²SCAN with spin–orbit coupling", "program": "dft", "known_error": "In our tests on 11 semiconductors with no atom heavier than tellurium, r²SCAN's split-off energies were typically 5% under the measured ones (in Carrier and Wei, arXiv:cond-mat/0403409), while its gaps are usually too narrow, and its spin splittings have had only one test against measurement (Sakano et al., arXiv:1205.3005)."}, "notes": ["The bands, and so the gap, were made self-consistent with spin–orbit coupling, with no atom moved.", "The crystal has an inversion, which with time reversal keeps every level twofold, so no band's spins are split.", "Coordinates of k are in the reciprocal axes of the conventional cell.", "The remaining notes are on the crystal's structure and ground state.", "In a crystal of molecules, the gap in r²SCAN+rVV10 was typically 35 to 45% narrower than by G₀W₀ in our tests."], "caution": "The crystal's structure or ground state is in some doubt; see the notes after the results.", "structure": {"cell": {"a": 6.936, "b": 10.091, "c": 10.332, "alpha": 65.42, "beta": 79.66, "gamma": 76.09}, "sites": [["N", "2i", 0.2096, 0.2679, 0.1775], ["N", "2i", 0.2185, 0.3292, 0.4067], ["H", "2i", 0.1249, 0.0223, 0.7856], ["H", "2i", 0.1036, 0.9482, 0.9516], ["H", "2i", 0.1983, 0.1206, 0.0903], ["H", "2i", 0.2172, 0.2619, 0.6233], ["H", "2i", 0.2282, 0.3018, 0.8399], ["H", "2i", 0.2597, 0.5092, 0.6067], ["H", "2i", 0.2567, 0.5631, 0.7921], ["H", "2i", 0.2836, 0.7139, 0.3689], ["H", "2i", 0.2958, 0.7419, 0.891], ["H", "2i", 0.3088, 0.7964, 0.1033], ["H", "2i", 0.3946, 0.0634, 0.8455], ["H", "2i", 0.4385, 0.9221, 0.2778], ["Zn", "2i", 0.1355, 0.1521, 0.3961], ["C", "2i", 0.2099, 0.2339, 0.0666], ["C", "2i", 0.228, 0.3371, 0.9255], ["C", "2i", 0.2293, 0.3542, 0.5211], ["C", "2i", 0.2316, 0.4059, 0.1538], ["C", "2i", 0.2362, 0.4386, 0.2757], ["C", "2i", 0.2465, 0.4788, 0.8997], ["C", "2i", 0.2539, 0.4917, 0.5112], ["C", "2i", 0.251, 0.5168, 1.0155], ["C", "2i", 0.2607, 0.5809, 0.2557], ["C", "2i", 0.2672, 0.6058, 0.379], ["C", "2i", 0.2757, 0.6596, 0.9988], ["C", "2i", 0.2807, 0.6908, 0.1141], ["O", "2i", 0.1297, 0.0382, 0.8729], ["O", "2i", 0.1357, 1.0044, 0.6274], ["O", "2i", 0.1558, 0.7698, 0.6088], ["O", "2i", 0.3336, -0.0369, 0.432], ["O", "2i", 0.5207, 0.0979, 0.8086], ["S", "2i", 0.286, 0.8798, 0.5942]], "relaxed_in": "r²SCAN+rVV10", "starting_structure": "a measured one from the Crystallography Open Database"}, "values": {"r²SCAN_gap_without_the_coupling_eV": 2.4, "r²SCAN_gap_with_the_coupling_eV": 2.4, "valence_top_at": "zone-boundary point k = (0.5, 0.5, 0.5)", "conduction_bottom_at": "Γ", "valence_spin_splitting_meV": 0, "valence_spin_splitting_coefficient_α_eV_Å": 0, "conduction_spin_splitting_meV": 0, "conduction_spin_splitting_coefficient_α_eV_Å": 0}, "ground_state": {"method": "r²SCAN+rVV10", "program": "dft", "energy_above_hull_meV_per_atom": 204, "magnetic_order": "none"}, "notes_on_the_results": {"notes": ["Without the coupling, neither edge is a threefold level that lies clear of the other bands, so no split-off energy is given.", "The remaining notes are on the crystal's structure and ground state.", "The crystal's relaxation moved far from the starting structure.", "Its volume ends 8% smaller and its cell's a ends 8% shorter than in the measured structure from which it began. The calculation leaves out thermal and zero-point expansion."]}, "run_times": {"this_property": ["r²SCAN single point, 2 runs (66 atoms): 12 s (18 k-points) and 17 s (72 k-points) on 16 vCPUs.", "r²SCAN single point with band energies, 2 runs (66 atoms, 18 k-points): 25 s (bands at 53 k-points) and 44 s (bands at 65 k-points) on 16 vCPUs (Intel Xeon).", "r²SCAN+SOC single point with band energies (66 atoms, 18 k-points, with a search for the band edges over many further k-points): 53 s on 16 vCPUs (Intel Xeon).", "Together these used 40 vCPU-minutes."]}}